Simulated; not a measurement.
{"formula": "C14H12O3", "space_group": "P-1", "property": "spin–orbit splittings at the band edges", "method": {"name": "r²SCAN with spin–orbit coupling", "program": "dft", "known_error": "In our tests on 11 semiconductors with no atom heavier than tellurium, r²SCAN's split-off energies were typically 5% under the measured ones (in Carrier and Wei, arXiv:cond-mat/0403409), while its gaps are usually too narrow, and its spin splittings have had only one test against measurement (Sakano et al., arXiv:1205.3005)."}, "notes": ["The bands, and so the gap, were made self-consistent with spin–orbit coupling, with no atom moved.", "The crystal has an inversion, which with time reversal keeps every level twofold, so no band's spins are split.", "The remaining notes are on the crystal's structure and ground state.", "In a crystal of molecules, the gap in r²SCAN+rVV10 was typically 35 to 45% narrower than by G₀W₀ in our tests."], "values": {"r²SCAN_gap_without_the_coupling_eV": 3.25, "r²SCAN_gap_with_the_coupling_eV": 3.25, "valence_top_at": "Γ", "conduction_bottom_at": "Γ", "valence_spin_splitting_meV": 0, "valence_spin_splitting_coefficient_α_eV_Å": 0, "conduction_spin_splitting_meV": 0, "conduction_spin_splitting_coefficient_α_eV_Å": 0}, "structure": {"cell": {"a": 7.164, "b": 7.399, "c": 11.843, "alpha": 95.95, "beta": 96.78, "gamma": 115.46}, "sites": [["C", "2i", 0.0288, 0.0578, 0.1756], ["C", "2i", 0.0269, 0.8008, 0.3803], ["C", "2i", 0.07, 0.6703, 0.7962], ["C", "2i", 0.0718, 0.3156, 0.5397], ["C", "2i", 0.0918, 0.8594, 0.7767], ["C", "2i", 0.0975, 0.2225, 0.7252], ["C", "2i", 0.0696, 0.4381, 0.1353], ["C", "2i", 0.1753, 0.1671, 0.1083], ["C", "2i", 0.1889, 0.3552, 0.0877], ["C", "2i", 0.2854, 0.4476, 0.5638], ["C", "2i", 0.2576, 0.9389, 0.4035], ["C", "2i", 0.3118, 0.3491, 0.7501], ["C", "2i", 0.3178, 0.093, 0.0632], ["C", "2i", 0.4067, 0.4622, 0.6683], ["H", "2i", 0.0215, 0.6952, 0.542], ["H", "2i", 0.0851, 0.5848, 0.1189], ["H", "2i", 0.1659, 0.6093, 0.7586], ["H", "2i", 0.2048, 0.9457, 0.7261], ["H", "2i", 0.297, 0.4366, 0.0335], ["H", "2i", 0.2896, 0.0941, 0.3929], ["H", "2i", 0.326, -0.0567, 0.4915], ["H", "2i", 0.3565, 0.5394, 0.5008], ["H", "2i", 0.337, 0.8879, 0.3433], ["H", "2i", 0.4001, 0.3608, 0.8336], ["H", "2i", 0.426, 0.4369, 0.3124], ["H", "2i", 0.4625, 0.8463, 0.0253], ["O", "2i", 0.0047, 0.8697, 0.189], ["O", "2i", 0.3204, 0.9322, 0.0795], ["O", "2i", 0.4485, 0.2173, 0.0045]], "relaxed_in": "r²SCAN+rVV10", "starting_structure": "a measured one from the Crystallography Open Database"}, "ground_state": {"method": "r²SCAN+rVV10", "program": "dft", "energy_above_hull_meV_per_atom": 187, "magnetic_order": "none"}, "notes_on_the_results": {"notes": ["Without the coupling, neither edge is a threefold level that lies clear of the other bands, so no split-off energy is given.", "The remaining notes are on the crystal's structure and ground state.", "Its volume ends 7% smaller and its cell's c ends 7% shorter than in the measured structure from which it began. The calculation leaves out thermal and zero-point expansion."]}, "run_times": {"this_property": ["r²SCAN single point, 2 runs (58 atoms): 7 s (18 k-points) and 29 s (90 k-points) on 16 vCPUs (Intel Xeon).", "r²SCAN single point with band energies, 2 runs (58 atoms, 18 k-points): 12 s (bands at 7 k-points) and 33 s (bands at 86 k-points) on 16 vCPUs (Intel Xeon).", "r²SCAN+SOC single point with band energies (58 atoms, 18 k-points, with a search for the band edges over many further k-points): 27 s on 16 vCPUs (Intel Xeon).", "Together these used 29 vCPU-minutes."]}}